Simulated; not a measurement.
{"formula": "Ti3Nb2Ga2", "space_group": "R-3m", "property": "relaxed structure and formation energy", "method": {"name": "r²SCAN", "program": "dft", "known_error": "On alloys and other crystals with few anions or none in our tests, it missed measured formation enthalpies by 0.05 eV per atom and volumes by 1.5% on average. Its competing phases and elements may have used any of our builds. Put on one zero, their energies agreed within 0.13 meV per atom in nine of ten, but about one magnetic run in fifty ended in another state."}, "notes": ["A learned potential took the relaxation's first steps, and DFT finished it. No distortion of lower symmetry was looked for, except any that an order of spins or orbitals brings, so the crystal may be unstable against one.", "The hull is built from a list of measured and predicted phases of these elements, in the same method. Most of those were relaxed by a learned potential and then loosely by DFT, which in a few left the potential's cell as it was.", "In our tests the cohesive energies of 22 transition metals missed by 0.4 eV per atom on average, and a compound carries its elements' errors in proportion.", "The states at the Fermi level are averaged over about 0.1 eV.", "A label such as Ti1 counts that element's sites, in the structure's order.", "The formation energy is relative to ω-Ti (lower in r²SCAN than its usual form), bcc Nb and α-Ga.", "Our list of phases has no other structure of this formula, so none was compared."], "structure": {"cell": {"a": 4.489, "c": 19.984}, "sites": [["Ti", "3a", 0, 0, 0], ["Ti", "6c", 0, 0, 0.4213], ["Nb", "6c", 0, 0, 0.1388], ["Ga", "6c", 0, 0, 0.2759]], "relaxed_in": "r²SCAN", "before_relaxation": {"source": "a calculated one from the Alexandria database", "space_group": "R-3m", "cell": {"a": 4.505, "c": 20.114}, "sites": [["Ti", "3a", 0, 0, 0], ["Ti", "6c", 0, 0, 0.421], ["Nb", "6c", 0, 0, 0.1385], ["Ga", "6c", 0, 0, 0.2765]]}}, "values": {"formation_energy_eV_per_atom": -0.329, "energy_above_hull_meV_per_atom": 79, "cohesive_energy_eV_per_atom": 4.99, "band_gap_eV": 0.0, "states_at_fermi_level_per_eV_per_atom": 1.05, "unenhanced_sommerfeld_coefficient_mJ_per_K2_per_mol_of_atoms": 2.47, "density_g_per_cm3": 6.7, "volume_Å3_per_atom": 16.61, "magnetic_order": "none", "dimensions_of_bonding": 3, "is_polar": false, "nearest_neighbours_Å": {"Ti–Ga": 2.66, "Nb–Ga": 2.74, "Ti–Nb": 2.77}, "neighbours": {"Ti1": "2 Nb at 2.77 Å, 6 Ga at 2.83 Å and 6 Ti at 3.13 Å", "Ti2": "4 Ga (3 at 2.66 and 1 at 2.90 Å), 6 Nb (3 at 2.78 and 3 at 3.36 Å) and 4 Ti (3 at 3.13 and 1 at 3.15 Å)", "Nb": "4 Ga (1 at 2.74 and 3 at 3.06 Å), 7 Ti (1 at 2.77, 3 at 2.78 and 3 at 3.36 Å) and 3 Nb at 2.82 Å", "Ga": "7 Ti (3 at 2.66, 3 at 2.83 and 1 at 2.90 Å) and 4 Nb (1 at 2.74 and 3 at 3.06 Å)"}, "shortest_distances_of_other_pairs_Å": {"Ga–Ga": 3.46}, "lowest_mixture_of_other_formulas": [{"formula": "Ti2NbGa", "space_group": "Cmcm", "share_of_atoms": 0.571, "formation_energy_eV_per_atom": -0.36, "structure_is_by_analogy": true}, {"formula": "TiNbGa", "space_group": "P6_3/mmc", "share_of_atoms": 0.429, "formation_energy_eV_per_atom": -0.471, "structure_is_from": "Alexandria"}], "energy_above_that_mixture_meV_per_atom": 79}, "notes_on_the_results": {"notes": ["No lower state came from starting with parallel or opposed spins."]}, "run_times": {"relaxation_and_ground_state": ["The learned potential PET-MAD, first guess at the structure, which DFT may not use (7 atoms): 15 s on 4 vCPUs (AMD EPYC).", "r²SCAN single point, 15 runs: from 6 s (7 atoms, 320 k-points, light settings) to 26 s (14 atoms, 169 k-points, spin-polarised, light settings) on 4 vCPUs (AMD EPYC), summing to 3.6 min.", "r²SCAN single point, 2 runs (14 atoms, 160 k-points, spin-polarised, light settings): 14 to 19 s each on 16 vCPUs (AMD EPYC).", "r²SCAN relaxation (7 atoms, 320 k-points, 6 steps): 15 s on 4 vCPUs (AMD EPYC).", "r²SCAN single point with band energies (7 atoms, 392 k-points, bands at 213 k-points): 16 s on 4 vCPUs (AMD EPYC).", "Together these used 26 vCPU-minutes."]}}